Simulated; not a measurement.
{"formula": "W2NiB2", "space_group": "Immm", "property": "surface energy and work function", "of": {"face": "(1 1 2)", "termination": "B, with W at 0.22 Å beneath it as cut"}, "method": {"name": "r²SCAN on a slab", "program": "dft", "known_error": "In our r²SCAN tests, work functions were 0.2 eV too low on average and up to 0.7 (37 faces of 16 crystals), and five elements' mean surface energies within 21% of measurement; compounds' are untested."}, "notes": ["The slab has no spin, so any moment that Ni would take up at the face is left out.", "The surface stress is rough: in our test on one face of a metal, it went from 0.8 to 1.9 N/m with the mesh and the thickness.", "The cut breaks 24.6 W–B (2.33 to 2.51 Å), 20.5 W–W (2.83 to 3.19 Å), 16.4 W–Ni (2.65 to 2.68 Å) and 8.2 Ni–B (2.09 Å) bonds per nm², for the two new faces together.", "The slab is bare and stoichiometric. A learned potential (PET-OMat) chose its cut and starting positions, from which r²SCAN relaxed it. A reconstruction may have been missed, and no other thickness was tried.", "The values leave out spin–orbit coupling."], "structure": {"cell": {"a": 3.19, "b": 4.543, "c": 7.061}, "sites": [["W", "4i", 0, 0, 0.2993], ["Ni", "2b", 0, 0.5, 0.5], ["B", "4g", 0, 0.296, 0]], "relaxed_in": "r²SCAN", "starting_structure": "a calculated one from the Materials Project", "slab": {"atoms": 30, "thickness_A": 12.6, "surface_cell": {"a": 4.49, "b": 5.55, "gamma": 102.1}}}, "values": {"surface_energy_J_per_m2": 3.16, "work_function_eV": 5.01, "tensile_surface_stress_averaged_over_directions_N_per_m": 4.9, "outer_atoms_move_out_from_slab_middle_A": {"B": -0.06}}, "ground_state": {"method": "r²SCAN", "program": "dft", "energy_above_hull_meV_per_atom": 0, "magnetic_order": "none"}, "notes_on_the_results": {"notes": ["The remaining notes are on the crystal's structure and ground state.", "Spin–orbit coupling takes the ground state's density of states at the Fermi level from 0.29 to 0.21 per eV per atom."]}, "run_times": {"this_property": ["The learned potential PET-OMat, first guess at the structure, which DFT may not use (5 atoms): 8 s on 4 vCPUs (AMD EPYC).", "The learned potential PET-OMat, screening and relaxations of candidate slabs, 3 runs (at most 112 atoms): from 26 s (1 face) to 2.0 min (12 faces) on 16 vCPUs, summing to 3.0 min.", "r²SCAN relaxation in a fixed cell, 4 runs (cell with vacuum): from 25 s (20 atoms, 96 k-points, 5 steps) to 46 s (40 atoms, 60 k-points, 6 steps) on 16 vCPUs (AMD EPYC), summing to 2.6 min.", "r²SCAN single point, 6 runs: from 8 s (5 atoms, 17×17×17 k-mesh) to 53 s (20 atoms, 289 k-points, cell with vacuum) on 16 vCPUs (AMD EPYC), summing to 3.1 min.", "r²SCAN single point, 2 runs (5 atoms): 48 s (3,876 k-points) and 66 s (4,030 k-points) on 4 vCPUs (AMD EPYC).", "Together these used 2.5 vCPU-hours.", "These runs were for 4 cuts of its faces together."]}}